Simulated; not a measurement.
{"formula": "ScMn6Sn2Ge4", "space_group": "P6/mmm", "property": "altermagnetism and spin splitting", "method": {"name": "r²SCAN", "program": "dft", "known_error": "Its classing of a given order agreed with a second analysis for all 137 antiferromagnets in our tests, so it is as sure as the calculated order and structure."}, "notes": ["The values leave out spin–orbit coupling.", "The remaining notes are on the crystal's structure and ground state.", "r²SCAN puts grey tin, the reference for Sn, about 0.1 eV per atom too far below white tin, the metal (against the real difference in Mehl et al., arXiv:2010.07168). So a metal's formation energy can be about 0.1 eV too high for each Sn atom, as our fit to measured intermetallics also finds, with a wide scatter. That changes its energy above the hull only where elemental Sn is a competing phase.", "r²SCAN can give a metal moments that are too large, or that the real one lacks, and can choose the wrong order."], "structure": {"cell": {"a": 5.246, "c": 8.299}, "sites": [["Sc", "1a", 0, 0, 0], ["Mn", "6i", 0.5, 0, 0.2458], ["Sn", "2e", 0, 0, 0.3345], ["Ge", "2c", "1/3", "2/3", 0], ["Ge", "2d", "1/3", "2/3", 0.5]], "relaxed_in": "r²SCAN", "starting_structure": "a calculated one from the Open Quantum Materials Database"}, "values": {"is_altermagnet": false, "largest_spin_moment_within_a_sphere_μB": 2.53, "best_other_order_less_best_altermagnet_meV_per_magnetic_atom": -169}, "ground_state": {"method": "r²SCAN", "program": "dft", "energy_above_hull_meV_per_atom": 63, "magnetic_order": "antiferromagnetic"}, "notes_on_the_results": {"notes": ["In the calculated order, spins are parallel out to 2.62 Å, and opposed in all of the Mn–Mn pairs at 4.08 Å and in none at 4.22 Å. The real crystal's pattern can be another.", "It isn't an altermagnet, since a translation takes one spin's atoms to the other's, which makes the two spins' bands the same at every k-point. Of the orders that were searched, the best altermagnet lies 169 meV per Mn higher. That compares the best order of each sort on the structure and k-points of the search's rougher runs, and so leaves out what each gains by relaxing."]}}